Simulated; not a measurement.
{"formula": "Er5Bi3", "space_group": "Pnma", "property": "electric field gradients and quadrupole couplings", "method": {"name": "r²SCAN+rVV10", "program": "our DFT code", "known_error": "In our tests on 74 crystals, 83 quadrupole couplings of various elements lay typically 10% from the measured ones, and within 25% four times in five, though small ones can be far off."}, "notes": ["The gradients are for atoms at rest. Vzz is the tensor's principal value of largest size. A coupling is the size of eQVzz/h, for the isotope's tabulated quadrupole moment Q (Stone, IAEA, INDC(NDS)-0833, 2021, and for Bi arXiv:2503.19488). A site's number counts its element's sites in the structure's order. The gradients are calculated with harder PAW data than usual, which can change the gradients at elements other than Bi by about a tenth.", "Spin–orbit coupling is left out, which can move the gradients at and beside Bi. In our tests it moved some heavy elements' by next to nothing, and Bi's in Bi₂Se₃ by over half.", "In our tests on five metals of lanthanides with 4f in the core, each relaxed in both codes, our DFT code's and VASP's gradients at atoms other than the lanthanide and Pt differed by up to a quarter, and small ones and their asymmetries by more.", "Any hyperfine field from the 4f moments of Er is left out.", "The remaining notes are on the crystal's structure and ground state.", "Er is calculated as trivalent, with its 4f electrons held in the core, so their moment and levels are left out. Its PAW file is pslibrary's, regenerated with an added f projector that was set by agreement with VASP.", "The ground state's values with spin–orbit coupling are our DFT code's without it, plus the changes that VASP finds in r²SCAN, since our DFT code can't add it with our PAW files that hold 4f electrons in the core."], "caution": "Some of these results are doubtful; see the notes after them.", "structure": {"cell": {"a": 11.819, "b": 9.306, "c": 8.136}, "sites": [["Er", "4c", 0.0048, 0.25, 0.02], ["Er", "4c", 0.2269, 0.25, 0.3287], ["Er", "4c", 0.2908, 0.25, 0.8391], ["Er", "8d", 0.0648, 0.0633, 0.6889], ["Bi", "4c", 0.4716, 0.25, 0.1016], ["Bi", "8d", 0.1751, 0.5074, 0.0625]], "relaxed_in": "r²SCAN+rVV10", "starting_structure": "a calculated one from the Materials Project"}, "values": {"sites": {"Er1": {"Vzz_1e21_V_per_m2": null}, "Er2": {"Vzz_1e21_V_per_m2": null}, "Er3": {"Vzz_1e21_V_per_m2": null}, "Er4": {"Vzz_1e21_V_per_m2": null}, "Bi1": {"Vzz_1e21_V_per_m2": 14.3, "asymmetry": 0.29, "Vzz_axis": "at 82° to its shortest bond (to Er)", "isotope": "209Bi", "quadrupole_coupling_size_MHz": 146, "highest_NQR_line_MHz": 24.2}, "Bi2": {"Vzz_1e21_V_per_m2": 11.4, "asymmetry": 0.74, "Vzz_axis": "at 88° to its shortest bond (to Er)", "isotope": "209Bi", "quadrupole_coupling_size_MHz": 116, "highest_NQR_line_MHz": 18.5}}}, "ground_state": {"method": "r²SCAN+rVV10", "program": "our DFT code", "energy_above_hull_meV_per_atom": 0, "magnetic_order_without_4f_moments": "none"}, "notes_on_the_results": {"notes": ["In 10²¹ V/m², Vzz comes out as −8.84 (asymmetry 0.90) at Er1, +5.0 (asymmetry 0.52) at Er2, −17.5 (asymmetry 0.44) at Er3 and −15.1 (asymmetry 0.40) at Er4. That isn't given as a value, since the 4f electrons are frozen as a round shell, which leaves out their own gradient.", "By Löwdin's projections, Bi1's p orbital along the axis of Vzz holds 1.25 electrons, and the two across it 1.28 each on average; Bi2's p orbital along the axis of Vzz holds 1.25 electrons, and the two across it 1.27 each on average. These counts move charge from anions to cations, so they compare only between sites with like neighbours, and to about 0.03 electron. In our tests an imbalance of under 0.2 electron followed the gradient poorly.", "Where the asymmetry is near 1, Vzz's sign and axis say little."]}, "run_times": {"this_property": ["Our DFT code, r²SCAN+rVV10 single point with electric field gradients, 2 runs (32 atoms, 800 eV cutoff): 1.9 min (72 k-points) and 3.2 min (120 k-points) on 16 vCPUs (Intel Xeon).", "Our DFT code, r²SCAN+rVV10 single point (32 atoms, 96 k-points): 91 s on 16 vCPUs (Intel Xeon).", "Together these used 1.8 vCPU-hours."]}}